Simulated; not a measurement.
{"title": "the first reaction of F• near the Si–Si back bond of (*Ge)(*Si)(*SiF)SiF, on Si(100)-(2×1), with one F on each dimer atom", "sort": "an etchant's first reaction at a bond", "process": "chemical etching, by neutral molecules or atoms in a vacuum, with no ions, light or solvent", "equation": "the surface + F(g) → F (on its neighbour Si41), with the surface's Si37–Si41 parted", "notation": "A star marks an atom that is bound to the rest of the solid, a dot a dangling bond, and (g) one molecule or atom in the gas.", "surface": "Si(100)-(2×1), with one F on each dimer atom. Ge took the place of one of the Si atoms that bind the reacting atom to the solid.", "molecules": ["F, fluorine atom"], "method": {"slab": "The slab was cut from the bulk crystal, with 7 atomic layers and an H-capped back. The lowest 2 layers and their H are held. For this record DFT relaxed all but the 32 held atoms of the slab's 80 (GeSi₅₅H₁₆F₈), in a periodic cell of 10.87 by 10.87 Å at 90° (1.18 nm²) that is 25 Å high. The cell's sides and the held atoms' places were set beforehand, with our DFT code, another plane-wave PAW code.", "dft": "Plane-wave PAW DFT in VASP 6.6.1, with a cutoff of 500 eV, a 2×2 mesh of k-points shifted from Γ by 0.5 and 0.5 of a step, Gaussian smearing of 0.01 eV and a dipole correction. Each gas is one molecule in a box, at the same cutoff. The PAW datasets are VASP's F_GW_new, Ge_GW, H_GW and Si, whose projectors are applied in real space on slabs. Structures were converged on r²SCAN+rVV10's own forces, to 0.03 eV/Å unless a doubt says otherwise, by our optimiser, in which a learned potential only chooses the next point. Each energy is then a single point from a fresh start, with its total moment held at a whole number. Where a closed shell on a slab had orbitals that polarise easily, or a narrow gap, a start with opposed moments was tried too, and a triplet if that won, if the gap was narrow or, in r²SCAN+rVV10, if one atom had filled and empty levels close together. A molecule with a small gap was tried at other total moments. Other methods began from r²SCAN+rVV10's moments, and on a slab kept an open shell's total. The lowest state is given, and that search can miss a lower one. The values in HSE06-D3(BJ), rev-vdW-DF2 and RPBE are such single points on r²SCAN+rVV10's structures, and not those methods' own minima or saddles. RPBE has no dispersion term, so can put a state that dispersion binds, as it does a large adsorbed molecule, far too high. Short launches in RPBE start each run, seed its spins, and print the charges of r²SCAN+rVV10's orbitals, which they then hold still. Their energies and forces, of which VASP can warn, aren't used. HSE06's exact exchange is on VASP's coarser grid (PRECFOCK = Fast), which by an estimate puts about 1% of such cases off by 0.02 to 0.05 eV, or over 10% of a small value.", "search": "Paths were searched with the potential PET-MAD (PET-MAD-S 1.6, learned from r²SCAN without spin), with D3(BJ) added. From 2 choices of reacting atoms it relaxed 126 poses with the bonds half made, tried to climb from 9 of them to saddles, and drove the bonds from 10 other starts, and found 15 paths, repeats included. The choices were of these sorts: at the reacting atom; at its neighbour. One of the lowest paths was then tried in DFT. A lower path, or another reaction altogether, may exist. Any barrier between the gas and the path's start wasn't searched for in DFT. Beside those counts, a second search from 24 new starts, with another learned potential, offered DFT two further paths. Paths that begin after some other reaction were refused.", "clusters": "A value “on a cluster” is the slab's in HSE06-D3(BJ), plus the named method's less HSE06-D3(BJ)'s on H18FSi10, which is cut from each structure around the reacting atoms, with H on its 18 cut bonds. A gas is its own cluster. Those runs are PySCF's, all-electron and scalar-relativistic (X2C), with density fitting and no counterpoise correction. The functionals are in x2c-TZVPPall with added diffuse functions, and the VV10 and rVV10 terms are evaluated on densities that were converged without them. Whatever the cluster leaves out, such as most of a molecule's binding by dispersion, stays the hybrid's. As a test of the cut, the change from r²SCAN+rVV10 to HSE06-D3(BJ) in the reaction energy differs by 0.05 eV between cluster and slab, or 2% of that value. In six steps of deposition, ωB97M-V's values on a cluster lay a mean 0.07 eV (6%) from its values on the whole slab in our DFT code, mostly binding more, and 0.19 eV (25%) for one adsorption.", "zero_point_terms": "They are harmonic, from the vibrations of 6 atoms at and around the reacting bonds, with all the others held. DFT's are from central differences of 0.03 Å, which soften the turning of an X–H, so that a free H₂'s or HF's reads up to about 200i cm⁻¹. "}, "known_errors": ["For five abstractions of H from silanes and germane by H or Br atoms in the gas, whose measured activation energies are 0.03 to 0.22 eV, r²SCAN+rVV10 and HSE06-D3(BJ) gave no barrier, and CCSD(T) on r²SCAN+rVV10's paths was 67% too low, so all missed our mark. The highest step of one atom's removal didn't predict the measured activation energies of eight whole etches of Si and SiO₂, and missed our mark. Three of those, all by halogens or their atoms, had a stage for which no path to a stable product was found, and the other five were off by 0.8 eV on average (about 80%). These checks, and any counts of repeated searches, are from calculations in our DFT code, another code. The quickest 26 of 28 steps that were searched afresh in both codes had the same sort of outcome, though in one a search found only a part of the path. Their r²SCAN+rVV10 barriers and other energies differed by a mean 0.018 eV (under 2%), and by at most 0.05 eV but for two reaction energies (0.13 and 0.28 eV), whose searches probably found different products. The other 2 weren't compared.", "In a random 44 steps with a whole barrier, a harder search from another seed moved that by a mean 0.04 eV (3%), and lowered no highest saddle by over 0.05 eV, but in two it found only a barrier 0.3 or 0.5 eV (5 or 48%) higher. Of eight with a partial or stray path, it lowered one by 1.05 eV (75% of those barriers' mean). Of 11 with no barrier, it gave a saddle in one. ", "Energies are electronic ones, extrapolated to no smearing, with no zero-point, thermal or entropy terms and no spin–orbit coupling. They hold for this slab and coverage, and the slab's size wasn't varied for this case.", "Only this bond was searched, so the etchant may react more easily at another. "], "doubts": ["Semilocal DFT spreads an unpaired electron too widely, which usually lowers a radical's barriers, and can remove them.", "Some of these results are doubtful; see the notes after them."], "reacting_bonds": {"mechanism_searched": "A search for the cleavage of just this bond found no path from the whole etchant and surface. So this one asked only for the radical's binding to either of its atoms, and the equation tells what followed.", "how_the_search_began": "at its neighbour", "bonds_to_form": ["Si41–F81"]}, "outcome": "No barrier was found along this path. DFT followed it downhill to the reacted state. It starts 0.22 eV below the reactants apart, with the gas's nearest atom 3.0 Å from one of the surface's.", "values": [{"quantity": "barrier from the path's start to its end", "definition": "No saddle was found, in r²SCAN+rVV10. The other methods didn't test that.", "eV": {"r²SCAN+rVV10": 0.0}}, {"quantity": "reaction energy", "definition": "The energy of the path's end less that of the reactants apart. It's negative where the step releases energy. The product is the minimum in which this path ends, and may not be the lowest.", "eV": {"r²SCAN+rVV10": -3.35, "HSE06-D3(BJ)": -3.1, "rev-vdW-DF2": -3.54, "RPBE": -3.04, "ωB97M-V on a cluster": -3.17}, "agreement": "The slab's 3 methods with dispersion agree on the sign, and span 0.44 eV, or 13% of r²SCAN+rVV10's value. RPBE, without dispersion, has the same sign as r²SCAN+rVV10.", "zero_point_term_to_add_eV": {"r²SCAN+rVV10": 0.05}}], "states": {"about": "All of these are r²SCAN+rVV10's, unless a key names another method. An atom's number is its place in the cell, and a bonded neighbour is any atom within about 1.3 times the sum of the covalent radii, which at a saddle can be a mere contact. Energies count from the surface before the step, with any arriving gas far away. An atom's moment is that within its Voronoi cell. A slab's gap and edges are those of the whole thin slab at its k-points, surface states and underside included, so they aren't the material's own. Those points omit Γ, so they can overstate even the slab's gap, and serve only to compare states. The dipole is the whole cell's, and is positive where its positive end is on top. Bader's charges are left out where their basins were doubtful, and on a slab with covalent bonds between like atoms, where their signs can mislead. Hirshfeld's are on another scale, and are usually several times smaller. ", "in_order": [{"state": "the surface before the step", "is": "a minimum", "bonded_neighbours_Å": {"Si41": "Si49 2.35, Si50 2.35, Si37 2.36, Si34 2.37"}, "hirshfeld_charges_e": {"Si41": -0.01}, "gap_eV": {"r²SCAN+rVV10": 1.43, "HSE06-D3(BJ)": 1.88}, "band_edges_from_the_vacuum_eV": {"r²SCAN+rVV10": {"highest_filled": -6.74, "lowest_empty": -5.31}, "HSE06-D3(BJ)": {"highest_filled": -7.1, "lowest_empty": -5.21}}, "dipole_e_Å": -1.01}, {"state": "the arriving gas", "is": "an atom of F", "bonded_neighbours_Å": {"F81": "none"}, "hirshfeld_charges_e": {"F81": 0.0}, "moments_muB": {"molecule": 1.0, "F81": 1.0}}, {"state": "the path's start", "is": "no minimum, but the point from which DFT's free relaxation began, as the potential's search placed it", "energy_eV": -0.22, "lengths_Å": {"Si41–F81": 4.59}}, {"state": "the path's end", "is": "a minimum", "energy_eV": -3.35, "lengths_Å": {"Si41–F81": 1.64}, "bonded_neighbours_Å": {"Si41": "F81 1.64, Si49 2.37, Si50 2.37, Si34 2.41", "F81": "Si41 1.64"}, "hirshfeld_charges_e": {"Si41": 0.13, "F81": -0.18}, "moments_muB": {"cell": 1.0, "Si37": 0.49}, "gap_eV": {"r²SCAN+rVV10": 0.57, "HSE06-D3(BJ)": 0.94}, "dipole_e_Å": -1.15, "other_bonds_since_the_reactants": "Si37–Si41 parted"}]}, "structures": {"about": "Positions in Å of the reacting groups and the atoms that hold them, with the vacuum along +z. The minima and saddles are r²SCAN+rVV10's. The slab is periodic in its plane, so two bonded atoms may be printed a cell apart.", "the path's start": "Si34 2.72 8.15 12.48; Si37 5.43 5.44 12.27; Si41 4.14 6.74 13.76; Si49 3.26 4.93 14.99; Si50 5.96 7.66 14.96; F81 2.91 7.82 18.05", "the path's end": "Si34 2.74 8.13 12.47; Si37 5.46 5.41 12.26; Si41 3.80 7.08 14.36; Si49 3.24 4.88 15.03; Si50 6.00 7.68 15.00; F81 2.96 7.90 15.52"}, "notes_on_the_results": {"doubts": ["By the path's end, Si37–Si41 parted too. The search didn't ask for that, and the energies include it."]}, "run_times": ["search for the step's paths with the learned potential PET-MAD and D3(BJ), 2 runs (81 atoms): 1,239 to 2,878 s each on 16 vCPUs (AMD EPYC).", "starts for a second search with the learned potential PET-MAD and D3(BJ), 2 runs (81 atoms): 60 to 97 s each on 8 vCPUs (AMD EPYC, Intel Xeon).", "searches for saddles and their ends with a learned potential, and not DFT, 2 runs (81 atoms): 11 to 44 s each on one shared H100.", "search for the lowest product with the learned potential PET-MAD and D3(BJ) (81 atoms): 191 s on 16 vCPUs (AMD EPYC).", "single points on a second search's paths with the learned potential PET-MAD and D3(BJ) (81 atoms): 39 s on 4 vCPUs (Intel Xeon).", "single points of a molecule or a capped cluster in HSE06-D3(BJ), ωB97M-V, r²SCAN+rVV10, in a triple-zeta basis, in PySCF, 2 runs (28 to 29 atoms): 263 to 660 s each on 16 vCPUs (AMD EPYC).", "single points of a molecule or a capped cluster in HSE06-D3(BJ), ωB97M-V, r²SCAN+rVV10, in a triple-zeta basis, in PySCF (1 atoms): 9 s on 8 vCPUs (Intel Xeon).", "search for open lines to the bond with the learned potential PET-MAD and D3(BJ) (81 atoms): 917 s on 16 vCPUs (AMD EPYC).", "search for an intact product with the learned potential PET-MAD and D3(BJ) (81 atoms): 291 s on 16 vCPUs (Intel Xeon)."]}